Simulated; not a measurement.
{"formula": "La2NiN3", "space_group": "Immm", "property": "magnetic moments under pressure", "method": {"name": "r²SCAN, from cells of slightly less and more volume with the shape and atoms relaxed, at 0 K", "program": "dft", "known_error": "In our tests of r²SCAN on three strongly magnetic metals, the net moment's fall with pressure was within 12% of the measured one in two of them, but three times too small in YFe₂, and in 29 crystals whose d ln m/d ln V was 1 or more, another meta-GGA found no magnetic order in half, and typically differed by a factor of two in the rest."}, "notes": ["The remaining notes are on the crystal's structure and ground state.", "r²SCAN can give a metal moments that are too large, or that the real one lacks, and can choose the wrong order."], "values": {"log_moment_slope_with_log_volume": 0.38, "hydrostatic_bulk_modulus_GPa": 154}, "structure": {"cell": {"a": 3.722, "b": 3.737, "c": 12.699}, "sites": [["La", "4i", 0, 0, 0.3523], ["Ni", "2a", 0, 0, 0], ["N", "2d", 0.5, 0, 0.5], ["N", "4i", 0, 0, 0.1591]], "relaxed_in": "r²SCAN", "starting_structure": "a calculated one, made by putting other elements into a structure from the Materials Project or the Crystallography Open Database and relaxing it with the learned potential PET-OMat"}, "ground_state": {"method": "r²SCAN", "program": "dft", "energy_above_hull_meV_per_atom": 23, "magnetic_order": "ferromagnetic"}, "notes_on_the_results": {"notes": ["With 2% less and more volume (steps of 0.02 in ln V), and the shape and atoms relaxed, in the same magnetic order, the pressure changes by +3.21 and −2.96 GPa, which is a bulk modulus of 154 GPa. Each 1% of volume changes a by 0.41%, b by 0.26% and c by 0.34%.", "The integral of the spin density's size, which is 0.20 μB per atom, changes by −0.71% when squeezed and by +0.82% when stretched, so d ln m/d ln V is 0.38. The net moment changes by −0.004 and +0.006 μB per formula unit."]}, "run_times": {"this_property": ["r²SCAN relaxation in a fixed cell, 8 runs (6 atoms, 1,125 k-points, spin-polarised): from 15 s (3 steps) to 24 s (4 steps) on 16 vCPUs (AMD EPYC), summing to 2.6 min."]}}